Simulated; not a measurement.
{"formula": "Rb2FeSe2", "space_group": "Ibam", "property": "orbital make-up of the electronic states", "method": {"name": "r²SCAN+rVV10, with Löwdin's projections of the states", "program": "our DFT code", "known_error": "In our tests on 61 crystals, our DFT code and VASP agreed within 0.05 eV on a centre and 1 point on a share nine times in ten, but another choice of orbitals often changes a share by 10 to 60% of itself, and typically moves a centre by 0.1 eV, or by 0.3 for an early metal's d and 0.7 for a metal's p."}, "notes": ["Our DFT code projects the states on free atoms' orbitals, made orthogonal by Löwdin's method, and our own script averages over energy, so counts and shares are approximate.", "A shell's centre is the mean energy of the middle 80% of its filled states, over all its element's atoms, and its marks are the means around their 10% and 90% points. Its count includes its share of the bonds, so a formally empty shell has one too.", "Energies are from the valence-band top, and states are counted down to −12 eV, or −17 for Rb 4p and Se 4p. A shell may have gaps between its marks, so its centre is a mean and needn't be a level. Weight in a distant band can pull a mark far out, and the centre too.", "The shares of the highest filled and the lowest empty state are means over any states that are degenerate with them. Those within 0.3 eV can differ, since a flatter band nearby can outweigh that state.", "The rest of the states lies in shells that aren't named, such as most elements' outer s, or in no orbital, as between the atoms. Most metals' empty p shells aren't projected on, so their neighbours' counts and shares take in part of that weight.", "These states are calculated without spin–orbit coupling, which would split Rb 4p and Se 4p.", "The remaining notes are on the crystal's structure and ground state.", "Without a U, the gap in r²SCAN+rVV10 of a compound with moments on an open d shell can be several times too narrow.", "r²SCAN+rVV10 can choose the wrong magnetic order, or give one to a crystal that really has none.", "r²SCAN puts the magnetic metals Cr, Fe and Co too low in energy beside many of their compounds, so this crystal's energy above the hull may be too high."], "values": {"filled_shells": {"Rb 4p": {"electrons_per_atom": 6.0, "centre_eV": -11.78, "lower_mark_eV": -12.2, "upper_mark_eV": -11.6}, "Fe 3d": {"electrons_per_atom": 6.4, "centre_eV": -2.97, "lower_mark_eV": -4.3, "upper_mark_eV": -0.2}, "Se 4p": {"electrons_per_atom": 5.2, "centre_eV": -2.58, "lower_mark_eV": -4.3, "upper_mark_eV": -1.1}}, "shares_within_0.3_eV_of_the_valence_band_top_percent": {"Fe 3d": 90, "Se 4p": 3, "the rest": 7}, "shares_within_0.3_eV_of_the_conduction_band_bottom_percent": {"Fe 3d": 79, "Se 4p": 14, "the rest": 7}, "shares_of_the_highest_filled_state_percent": {"Fe 3d": 93, "Se 4p": 1, "the rest": 6}, "shares_of_the_lowest_empty_state_percent": {"Fe 3d": 87, "Se 4p": 1, "the rest": 12}}, "structure": {"cell": {"a": 7.233, "b": 13.647, "c": 6.299}, "sites": [["Rb", "8j", 0.1638, 0.353, 0], ["Fe", "4a", 0, 0, 0.25], ["Se", "8j", 0.1842, 0.1002, 0]], "relaxed_in": "r²SCAN+rVV10", "starting_structure": "a calculated one from the Alexandria database"}, "ground_state": {"method": "r²SCAN+rVV10", "program": "our DFT code", "energy_above_hull_meV_per_atom": 17, "magnetic_order": "antiferromagnetic"}, "notes_on_the_results": {"notes": ["The highest energy at which Rb 4p holds most of the states is −11.46 eV, and the next band begins 6.45 eV above that."]}, "run_times": {"this_property": ["Our DFT code, r²SCAN+rVV10 single point with density of states (20 atoms, 48 k-points, 288-point k-mesh for the density of states, spin-polarised): 2.0 min on 16 vCPUs (Intel Xeon)."]}}